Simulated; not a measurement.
{"formula": "Sc4ZrZn5", "space_group": "P4/mmm", "property": "magnetic moments under pressure", "method": {"name": "r²SCAN, from cells of slightly less and more volume with the shape and atoms relaxed, at 0 K", "program": "dft", "known_error": "In our tests of r²SCAN on three strongly magnetic metals, the net moment's fall with pressure was within 12% of the measured one in two of them, but three times too small in YFe₂, and in 29 crystals whose d ln m/d ln V was 1 or more, another meta-GGA found no magnetic order in half, and typically differed by a factor of two in the rest."}, "caution": "The crystal's structure or ground state is in some doubt; see the notes after the results.", "values": {"log_moment_slope_with_log_volume": null, "hydrostatic_bulk_modulus_GPa": 87.4}, "structure": {"cell": {"a": 3.321, "c": 16.719}, "sites": [["Sc", "2g", 0, 0, 0.1996], ["Sc", "2g", 0, 0, 0.4], ["Zr", "1a", 0, 0, 0], ["Zn", "1d", 0.5, 0.5, 0.5], ["Zn", "2h", 0.5, 0.5, 0.1015], ["Zn", "2h", 0.5, 0.5, 0.2989]], "relaxed_in": "r²SCAN", "starting_structure": "a calculated one from the Alexandria database"}, "ground_state": {"method": "r²SCAN", "program": "dft", "energy_above_hull_meV_per_atom": 5, "magnetic_order": "antiferromagnetic", "kind_of_order_is_decided_in_this_method": false}, "notes_on_the_results": {"notes": ["With 2% less and more volume (steps of 0.02 in ln V), and the shape and atoms relaxed, in the same magnetic order, the pressure changes by +1.82 and −1.68 GPa, which is a bulk modulus of 87.4 GPa. Each 1% of volume changes a by 0.34% and c by 0.32%.", "The moments are too weak for a slope, at 0.049 μB per atom. From the squeezed cell to the stretched one, the integral of the spin density's size is 0.044, 0.049 and 0.053 μB per atom.", "The remaining notes are on the crystal's structure and ground state.", "The magnetic order is undecided, since the lowest states are too close to rank with confidence. DFT often gives a metal weak moments that the real one lacks, so this one's may not be real."]}, "run_times": {"this_property": ["r²SCAN relaxation in a fixed cell, 5 runs (20 atoms, 242 k-points, spin-polarised): from 48 s (1 step) to 64 s (3 steps) on 16 vCPUs (AMD EPYC), summing to 4.3 min."]}}